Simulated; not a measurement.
{"formula": "BiAsO4", "space_group": "I4_1/a", "property": "orbital make-up of the electronic states", "method": {"name": "r²SCAN, with Löwdin's projections of the states", "program": "our DFT code", "known_error": "In our tests on 61 crystals, our DFT code and VASP agreed within 0.05 eV on a centre and 1 point on a share nine times in ten, but another choice of orbitals often changes a share by 10 to 60% of itself, and typically moves a centre by 0.1 eV, or by 0.3 for an early metal's d and 0.7 for a metal's p."}, "notes": ["Our DFT code projects the states on free atoms' orbitals, made orthogonal by Löwdin's method, and our own script averages over energy, so counts and shares are approximate.", "A shell's centre is the mean energy of the middle 80% of its filled states, over all its element's atoms, and its marks are the means around their 10% and 90% points. Its count includes its share of the bonds, so a formally empty shell has one too.", "What a shell has below the lowest energy that is counted, as in the 2s bands of N, O and F, is left out, so its count can be short.", "Energies are from the valence-band top, and states are counted down to −12 eV, or −17 for Bi 6s and As 4s. A shell may have gaps between its marks, so its centre is a mean and needn't be a level. Weight in a distant band can pull a mark far out, and the centre too.", "The shares of the highest filled and the lowest empty state are means over any states that are degenerate with them. Those within 0.3 eV can differ, since a flatter band nearby can outweigh that state.", "The rest of the states lies in shells that aren't named, such as most elements' outer s, or in no orbital, as between the atoms.", "These states are calculated without spin–orbit coupling, which would split Bi 6p.", "The remaining notes are on the crystal's structure and ground state.", "With spin–orbit coupling a gap in r²SCAN is usually too narrow, so it needn't be nearer the real one than the gap without."], "values": {"filled_shells": {"Bi 6s": {"electrons_per_atom": 1.9, "centre_eV": -8.01, "lower_mark_eV": -10.4, "upper_mark_eV": -0.7}, "Bi 6p": {"electrons_per_atom": 1.2, "centre_eV": -4.3, "lower_mark_eV": -7.1, "upper_mark_eV": -2.2}, "As 4s": {"electrons_per_atom": 0.5, "centre_eV": -8.78, "lower_mark_eV": -10.3, "upper_mark_eV": -7.0}, "As 4p": {"electrons_per_atom": 1.2, "centre_eV": -5.06, "lower_mark_eV": -6.2, "upper_mark_eV": -3.0}, "O 2p": {"electrons_per_atom": 5.0, "centre_eV": -2.78, "lower_mark_eV": -6.6, "upper_mark_eV": -0.8}}, "shares_within_0.3_eV_of_the_valence_band_top_percent": {"O 2p": 80, "Bi 6s": 17, "As 4p": 1, "the rest": 2}, "shares_within_0.3_eV_of_the_conduction_band_bottom_percent": {"Bi 6p": 47, "O 2p": 17, "As 4s": 15, "As 4p": 2, "the rest": 18}, "shares_of_the_highest_filled_state_percent": {"O 2p": 81, "Bi 6s": 17, "the rest": 1}, "shares_of_the_lowest_empty_state_percent": {"Bi 6p": 49, "O 2p": 15, "As 4s": 15, "As 4p": 3, "the rest": 19}}, "structure": {"origin_choice": 2, "cell": {"a": 5.096, "c": 11.702}, "sites": [["Bi", "4a", 0, 0.25, 0.125], ["As", "4b", 0, 0.25, 0.625], ["O", "16f", 0.14, 0.0044, 0.7023]], "relaxed_in": "r²SCAN", "starting_structure": "a calculated one from the Materials Project"}, "ground_state": {"method": "r²SCAN", "program": "our DFT code", "energy_above_hull_meV_per_atom": 0, "magnetic_order": "none"}, "notes_on_the_results": {"notes": ["The remaining notes are on the crystal's structure and ground state.", "Without spin–orbit coupling, a wide gap in r²SCAN of an oxide of Bi is typically within about 10% of the measured edge of absorption."]}, "run_times": {"this_property": ["Our DFT code, r²SCAN single point with density of states (12 atoms, 6×6×6 k-mesh, 12×12×12 k-mesh for the density of states): 12 s on 16 vCPUs (AMD EPYC)."]}}